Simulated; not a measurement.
{"formula": "DyNiSb", "space_group": "F-43m", "property": "Bader charges", "method": {"name": "r²SCAN, with Bader's analysis of the density", "program": "our DFT code", "known_error": "In our tests on ten compounds of lanthanides with 4f in the core, our DFT code's charge on the lanthanide was 0.03 to 0.08 e higher than VASP's, and no other element's differed by more."}, "notes": ["A Bader charge is not an oxidation state: in a salt it's usually smaller, and in an alloy it also counts how the atoms share the space.", "Our own script averages the atoms' charges, and gives any maximum of the density on a bond between two like atoms of a non-metal or metalloid to those atoms.", "The values leave out spin–orbit coupling.", "The remaining notes are on the crystal's structure and ground state.", "Dy is calculated as trivalent, with its 4f electrons held in the core, so their moment and levels are left out. Its PAW file is pslibrary's, regenerated with an added f projector that was set by agreement with VASP.", "The ground state's values with spin–orbit coupling are our DFT code's without it, plus the changes that VASP finds in r²SCAN, since our DFT code can't add it with our PAW files that hold 4f electrons in the core."], "caution": "The crystal's structure or ground state is in some doubt; see the notes after the results.", "structure": {"cell": {"a": 6.309}, "sites": [["Dy", "4a", 0, 0, 0], ["Ni", "4c", 0.25, 0.25, 0.25], ["Sb", "4b", 0.5, 0.5, 0.5]], "relaxed_in": "r²SCAN", "starting_structure": "a measured one from the Crystallography Open Database"}, "values": {"mean_charges_e": {"Dy": 1.51, "Ni": -0.71, "Sb": -0.81}, "mean_basin_volumes_Å3": {"Dy": 16.6, "Ni": 16.4, "Sb": 29.8}}, "ground_state": {"method": "r²SCAN", "program": "our DFT code", "energy_above_hull_meV_per_atom": 0, "magnetic_order_without_4f_moments": "none"}, "notes_on_the_results": {"notes": ["The remaining notes are on the crystal's structure and ground state.", "Learned potentials relaxed some other structures of this formula and put them higher, and DFT didn't calculate them, so one may still be lower.", "Without spin–orbit coupling, a narrow gap in r²SCAN of a compound of Sb, Te, Hg or Tl can be too wide as well as too narrow."]}, "run_times": {"this_property": ["Our DFT code, r²SCAN single point with Bader charges (3 atoms, 9×9×9 k-mesh): 4 s on 4 vCPUs (AMD EPYC)."]}}